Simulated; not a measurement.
{"material": "amorphous Ge₃₇Se₆₃", "family": "selector and phase-change alloys", "design": {"base": "Se", "second": "Ge", "second_percent": 37, "third": null, "third_percent": 0, "fourth": null, "fourth_percent": 0}, "nominal_atomic_percent": {"Ge": 37.0, "Se": 63.0}, "method": "A learned potential (a NEP) cooled 6 melts of about 100 atoms (starting temperature 1200 K) at 0.7 K/ps, under 0.3 GPa, and another, PET-MAD, annealed them. r²SCAN+rVV10 then relaxed each glass's atoms and volume at 0 K. The melts were cooled under a load, which was chosen to bring six trial glasses near their measured densities. So fast a quench leaves more disorder than a real glass has, and the composition may really crystallise or unmix. VASP then calculated the cells in r²SCAN+rVV10 at one k-point, without spin. A cell counts as relaxed if no force is over 0.15 eV/Å. A learned potential proposes how the ions follow a strain or a field, and directions in which it slides are pinned. That can leave one cell's modulus a fifth too high. The moduli are Voigt's averages, an upper bound. Neighbours are counted within 0.4 Å of the sum of their covalent radii but not across four-membered rings, and their means are over the atoms. The mean bond length averages each kind of bond's median. The formation energy is from the elements' crystals and molecules, whose runs had their own cutoff and k-meshes, with no correction. The electrons' responses are plain r²SCAN's. The spectrum is of independent electrons on a finer mesh, with the empty bands raised by HSE06's shift. Tauc's line is fitted where α is 100,000 to 400,000 per cm. The index is at 1550 nm, from that spectrum alone. The index leaves out the defects' absorption, below the Tauc gap or under 0.25 eV in r²SCAN. A nearly gapless cell's index can be a fifth from the others'.", "check_against_measurements": {"summary": "Against measurements on chalcogenide films and glasses, this method's mean error, and its root-mean-square error in a change, were: density 3% low and 4% (32 cases, and 1 with no value); Young's modulus 14% low and 20% (32 cases); index 7% high and 11% (18 cases); dielectric constant κ 4% high and 24% (8 cases, and 2 with no value); Tauc gap 22% low and 29% (27 cases). Over amorphous materials of all sorts, they were 1% high and 2% for 50 bond lengths, and 1% high and 13% for 53 coordination numbers. Between like materials the Tauc gap did no better than predicting no change. There were too few cases to judge dielectric constant κ. No formation energy or thermal conductivity was compared.", "properties": {"density": {"bar": "met", "least_change_taken_as_resolved": "10%"}, "Young's modulus": {"bar": "missed, with an error in a change of 20%, against a bar of 13% and 44% for predicting no change", "least_change_taken_as_resolved": "22%"}, "refractive index": {"bar": "missed, with an error in a change of 11%, against a bar of 3.5% and 22% for predicting no change", "least_change_taken_as_resolved": "13%"}, "mean bond length": {"bar": "missed, with an error in a change of 2.7% among films, against a bar of 2% and 22% for predicting no change", "least_change_taken_as_resolved": "4%"}, "mean coordination number": {"bar": "missed, with an error in a change of 13% (15% among films), against a bar of 10% and 69% for predicting no change", "least_change_taken_as_resolved": "17%"}}, "failed": {"Tauc gap, between like materials": "an error in a change of 29%, against a bar of 9% and 24% for predicting no change"}}, "remarks": ["Tauc's line is fitted to the cells' mean r²SCAN spectrum of independent electrons, raised by that much, where α is 100,000 to 400,000 cm⁻¹."], "density_g_per_cm3": {"mean": 4.328, "standard_error": 0.035, "cells": 6}, "youngs_modulus_gpa": {"mean": 19.196, "standard_error": 0.637, "cells": 6}, "refractive_index": {"mean": 2.661, "standard_error": 0.036, "cells": 4}, "static_dielectric_constant": {"mean": 10.95, "standard_error": 0.314, "cells": 4}, "tauc_gap_ev": {"mean": 1.338, "standard_error": 0.064, "cells": 4}, "mean_coordination": {"mean": 2.71, "standard_error": 0.004, "cells": 6}, "mean_bond_length_angstrom": {"mean": 2.393, "standard_error": 0.001, "cells": 6}, "formation_energy_ev_per_atom": {"mean": -0.192, "standard_error": 0.002, "cells": 6}, "reuss_lower_bound_on_youngs_modulus_gpa": 16.296, "neighbours": {"Ge": {"Ge": {"number": 0.072, "median_distance_angstrom": 2.534}, "Se": {"number": 3.617, "median_distance_angstrom": 2.392}}, "Se": {"Ge": {"number": 2.124, "median_distance_angstrom": 2.392}}}, "spectrum": {"note": "Near and below the gap it includes the defect states that so fast a quench leaves.", "photon_energy_ev": [0.3, 0.8, 1.3, 1.8, 2.3, 2.8, 3.3, 3.8, 4.3], "epsilon_2": [0.0, 0.0, 0.062, 1.028, 2.626, 4.106, 5.152, 5.932, 6.988]}, "notes_on_the_results": {"remarks": ["HSE06's highest filled and lowest empty levels at Γ, which may be a defect's, lie 1.42, 1.37, 1.70, 1.24 eV apart in the cells. It puts the six levels on each side of the gap 0.50 eV further apart, on average, than r²SCAN does.", "The cells' own indices are 2.682, 2.697, 2.552, 2.712, and those cells' mean density is 4.329 g/cm³."]}, "run_times": ["melt and quench on a learned NEP in LAMMPS, and an anneal on PET-MAD-S 1.6, 6 runs (100 atoms): 695 to 2,226 s each on 4 vCPUs (AMD EPYC, Intel Xeon).", "r²SCAN+rVV10 relaxation in VASP, 6 runs (100 atoms): 314 to 1,450 s each on 16 vCPUs (AMD EPYC, Intel Xeon).", "r²SCAN response to a field in VASP, 4 runs (100 atoms): 1,008 to 1,135 s each on 16 vCPUs (Intel Xeon).", "r²SCAN+rVV10 force constants in VASP, 4 runs (100 atoms): 441 to 494 s each on 16 vCPUs (AMD EPYC, Intel Xeon).", "r²SCAN+rVV10 elastic constants in VASP, 6 runs (100 atoms): 695 to 1,020 s each on 16 vCPUs (AMD EPYC, Intel Xeon).", "HSE06 levels in VASP, 4 runs (100 atoms): 159 to 249 s each on 16 vCPUs (AMD EPYC, Intel Xeon).", "r²SCAN optical spectrum in VASP, 4 runs (100 atoms): 367 to 663 s each on 16 vCPUs (AMD EPYC, Intel Xeon)."]}